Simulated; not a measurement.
{"formula": "NiSe2", "space_group": "Pa-3", "property": "relaxed structure and ground state", "method": {"name": "LAK", "program": "VASP 6.6.1", "in_general": "The crystal is relaxed with density functional theory in VASP, a plane-wave PAW code, using LAK, a meta-GGA functional, with spin. DFT starts from a learned potential's guess (PET-MAD or PET-OMat) where that lies near the starting structure, and from the starting structure too where the guess goes far. A few collinear magnetic orders are tried wherever a moment survives, and the relaxation keeps the starting symmetry unless such an order lowers it. All this is at 0 K, for perfectly ordered crystals, without zero-point energy, spin–orbit coupling, a Hubbard U or long-range dispersion forces. VASP gives the energies, forces and stresses, and our own optimiser moves the atoms and the cell, with the stress corrected for the finite cutoff."}, "values": {"volume_Å3_per_atom": 19.95, "density_g_per_cm3": 6.01, "formation_energy_eV_per_atom": -0.354, "band_gap_eV": 1.02, "least_direct_gap_eV": 1.23, "magnetic_order": "antiferromagnetic", "net_spin_moment_μB_per_formula_unit": 0.0, "largest_atomic_spin_moment_μB": 1.43}, "structure": {"cell": {"a": 6.209}, "sites": [["Ni", "4a", 0, 0, 0], ["Se", "8c", 0.3897, 0.3897, 0.3897]], "relaxed_in": "LAK", "starting_structure": "a measured one from the Crystallography Open Database", "before_relaxation": {"space_group": "Pa-3", "cell": {"a": 5.961}, "sites": [["Ni", "4a", 0, 0, 0], ["Se", "8c", 0.38, 0.38, 0.38]]}}, "measured": ["Measured at an unlisted temperature: a = 5.961 Å (Adachi et al., Journal of the Physical Society of Japan 26, 631, 1969; COD 1537617). The relaxed volume is 13.0% larger. In the measured cell, the relaxed fractional coordinates put every atom within 0.10 Å of its measured place."], "notes_on_the_results": {"notes": ["Relaxed NiSe₂: space group Pa-3, 12 atoms in the primitive cell, 19.95 Å³ per atom, 6.01 g/cm³", "Neighbours: Ni has 6 Se at 2.61 Å [NiSe₆ octahedron, angles 86 to 94°]. Se has 1 Se at 2.37 Å and 3 Ni at 2.61 Å.", "Formation energy: −0.354 eV per atom, from ferromagnetic fcc Ni (space group Fm-3m) and trigonal Se (space group P3_121).", "Magnetism: antiferromagnetic, with no net moment. Spins are opposed in 2/3 of the Ni–Ni pairs at 4.39 Å and in 1/3 at 6.21 Å. The moments within atomic spheres, whose radii are about 0.4 of each atom's shortest bond and so grow with it, are Ni ±1.43, Se ±0.05 μB.", "This is the lowest state found from eight collinear starts. On the structure relaxed from parallel spins, rougher runs with fewer k-points give the states these energies in meV per Ni, by the share of Ni–Ni pairs that are opposed: half at 4.40 Å and all at 6.22 Å, −69; this order (2/3 at 4.40 Å and 1/3 at 6.22 Å), −67; 2/3 at 4.40 Å and none at 6.22 Å, −65; half at 4.40 Å and 2/3 at 6.22 Å, −61; parallel, 0. With each relaxed and with the full k-points, this state lies 71 meV per Ni below parallel spins. The order that is lowest in the list ends 2.4 meV per Ni above this one. In the rougher runs, another order has nearly this one's energy, and a gap in LAK that is about 0.5 eV narrower. The list leaves out further states, from −48 up.", "This order shifts atoms by up to 0.01 Å, which is averaged out in the structure above. Before that averaging, Ni has 6 Se at 2.58 to 2.63 Å.", "Band gap (LAK): 1.02 eV, indirect. The least direct gap is 1.23 eV. That is in the zone of the magnetic cell, which is twice as large as the crystal's primitive cell and folds its bands."]}, "run_times": {"this_calculation": ["VASP, LAK single point, 9 runs: from 1.7 min (12 atoms, 54 k-points, light settings) to 12 min (24 atoms, 3×3×3 k-mesh, spin-polarised, light settings) on 4 vCPUs (Intel Xeon), summing to 61 min.", "VASP, LAK single point, 7 runs (spin-polarised): from 5.4 min (24 atoms, 3×3×3 k-mesh, light settings) to 23 min (24 atoms, 64 k-points) on 16 vCPUs, summing to 86 min.", "The learned potential PET-OMat, finite-difference Hessian to precondition DFT's relaxation, 4 runs: from 8 s (24 atoms) to 11 s (12 atoms) on 4 vCPUs (AMD EPYC), summing to 37 s.", "VASP, LAK relaxation, 4 runs (spin-polarised): from 16 min (12 atoms, 54 k-points, 5 steps) to 59 min (24 atoms, 18 k-points, 8 steps) on 16 vCPUs, summing to 2.2 h.", "VASP, LAK single point with band energies (24 atoms, 64 k-points, bands at 106 k-points, spin-polarised): 2.0 h on 16 vCPUs (Intel Xeon).", "Together these used 94 vCPU-hours."]}}